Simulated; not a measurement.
{"formula": "CaTiMo(PO4)3", "space_group": "R3c", "property": "refractive index and optical absorption", "method": {"name": "r²SCAN+U by independent particles, moved to HSE06's gap, without excitons, local fields, phonons or spin–orbit coupling", "program": "dft", "known_error": "We have no test on magnets, and in our tests on 54 other crystals with direct gaps over 1.2 eV, it missed the refractive index measured below the gap by 3% on average."}, "notes": ["In a magnet one shift for all transitions is crude, and those within an ion's own shell, which colour many such crystals, are missing.", "The onsets share the error of HSE06's gap. In our one test on a magnet of a 4d or 5d metal HSE06's gap was about 2 eV wider than the measured one, and in 44 magnetic insulators of 3d metals it missed by 0.7 eV on average.", "Coordinates of k are in the reciprocal axes of the conventional cell.", "The remaining notes are on the crystal's structure and ground state.", "The gap in r²SCAN+U may be too narrow, but a U on Mo or W can also open a gap in a crystal that is really a metal.", "r²SCAN+U can choose the wrong magnetic order, or give one to a crystal that really has none."], "caution": "Some of these results are doubtful; see the notes after them.", "values": {"refractive_index_at_long_wavelengths": 1.88, "electronic_permittivity": 3.54, "refractive_index_at_589_nm": 1.63, "refractive_index_at_589_nm_by_polarisation": {"across c": 1.79, "along c": 1.26}, "birefringence_at_long_wavelengths": 0.114, "birefringence_at_589_nm": 0.529, "abbe_number": null, "onset_of_direct_absorption_at_1_per_μm_eV": 1.47, "onset_above_band_gap_eV": 0.02, "onset_of_direct_absorption_at_10_per_μm_eV": 1.56, "direct_absorption_at_589_nm_per_μm": 2.3, "efficiency_of_an_ideal_solar_cell_0.5_μm_thick_by_direct_absorption_percent": 16.8}, "structure": {"cell": {"a": 8.699, "c": 21.912}, "sites": [["Ca", "6a", 0, 0, -0.0012], ["Ti", "6a", 0, 0, 0.1483], ["Mo", "6a", 0, 0, 0.3562], ["P", "18b", 0.0093, 0.2969, 0.2509], ["O", "18b", 0.0079, 0.1904, 0.9176], ["O", "18b", 0.0149, 0.1945, 0.1933], ["O", "18b", 0.1329, 0.4643, 0.9755], ["O", "18b", 0.1812, 0.4801, 0.2496]], "relaxed_in": "r²SCAN+U (U = 1.4 eV on Ti and 2.7 eV on Mo)", "starting_structure": "a calculated one from the Materials Project"}, "ground_state": {"method": "r²SCAN+U", "program": "dft", "energy_above_hull_meV_per_atom": 13, "magnetic_order": "antiferromagnetic"}, "notes_on_the_results": {"notes": ["Every transition is moved up by 0.12 eV, which makes the least direct gap 1.47 eV, as in HSE06. The band gap in HSE06 is 1.45 eV, and without phonons nothing is absorbed between the two.", "The transition across r²SCAN+U's least direct gap, at a point near k = (0.26, 0.19, 0.63), is forbidden or nearly so: its Kane energy 2|p|²/m is under 0.01 eV. No transition at that point up to 3.0 eV higher has a mean Kane energy of 1 eV. But absorption is strong just above that gap, so the transition across the least direct gap doesn't describe the edge.", "The polarisations' onsets lie close together: their spread, from where one reaches 1 per μm to where all do, is 0.01 eV.", "Up to 8 eV, the mean ε₂, smoothed by 0.1 eV, has 5 peaks, of which the lowest in energy and the most prominent are 1.7 at 1.6 eV, 2.6 at 4.1 eV, 1.3 at 5.6 eV and 2.2 at 7.3 eV.", "Light of 589 nm lies above the direct gap, so the index there is the real part of a complex one, which we haven't tested and which can change fast with the wavelength. The mean index doesn't rise from 656 nm to 486, where it is 1.92 and 1.83, so it has no Abbe number.", "Sunlight (AM1.5G) offers 30.9 mA/cm² above the band gap of 1.45 eV, of which a film 500 nm thick on a mirror, with no reflection at its front, absorbs 16.1. With only the radiative loss of a perfect absorber with that gap, a film's efficiency would be 16.8%.", "HSE06 can hold up moments and open a false gap in a compound of a 4d or 5d metal that is really a metal, as many ruthenates and molybdates are."]}, "run_times": {"this_property": ["HSE06 single point with band energies (36 atoms, 16 k-points, bands at 3 k-points, spin-polarised): 2.1 min on 16 vCPUs (AMD EPYC).", "PBEsol+U single point (36 atoms, 9 k-points, spin-polarised): 21 s on 4 vCPUs (AMD EPYC).", "HSE06 single point (36 atoms, 16 k-points, spin-polarised): 59 s on 16 vCPUs (AMD EPYC).", "r²SCAN+U single point with independent-particle optics (36 atoms, 108 k-points, 257 bands, k·p interpolation between the k-points, spin-polarised): 2.2 min on 16 vCPUs (AMD EPYC).", "r²SCAN+U single point with independent-particle optics (36 atoms, 108 k-points, 1 k-point for the optics, 76 empty bands, spin-polarised): 1.8 min on 16 vCPUs (AMD EPYC).", "Together these used 1.9 vCPU-hours."]}}